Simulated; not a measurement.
{"formula": "BaMn2P2", "space_group": "I4/mmm", "property": "surface energy and band edges", "of": {"face": "(0 0 1)", "termination": "half a plane of Ba, with P at 1.90 Å beneath it as cut"}, "method": {"name": "r²SCAN on a slab, with HSE06 for the band edges that are marked so", "program": "dft", "known_error": "Magnets with a gap are untested, and on ten faces of other crystals ionisation energies were on average 0.8 eV too low in r²SCAN and 0.4 eV off in HSE06, and up to 1.7 and 1.1 too low."}, "notes": ["The slab was started in the crystal's magnetic order, and no other was tried at the face.", "The moments are sizes, for each element's outermost atoms, however deep those lie. Each is within a sphere whose radius is about 0.4 of its atom's shortest bond, so a change in that bond at the face changes the value by that alone.", "The cut leaves half of one plane on each side, and a face that ends in a whole plane can have very different values.", "The cut breaks 24.6 Ba–P (3.43 Å) bonds per nm², for the two new faces together.", "The slab's atoms weren't shaken in DFT, so any distortion that orders the orbitals at the face may have been missed. In our tests with a U on six faces whose ions have a choice of orbitals, shaking lowered two surface energies, by 12 and 23%.", "The slab is bare and stoichiometric. A learned potential (PET-OMat) chose its cut and starting positions, from which r²SCAN relaxed it, with its middle held. A reconstruction may have been missed.", "The remaining notes are on the crystal's structure and ground state.", "r²SCAN can choose the wrong magnetic order, or give one to a crystal that really has none."], "caution": "Some of these results are doubtful; see the notes after them.", "structure": {"cell": {"a": 4.036, "c": 13.07}, "sites": [["Ba", "2a", 0, 0, 0], ["Mn", "4d", 0, 0.5, 0.25], ["P", "4e", 0, 0, 0.3544]], "relaxed_in": "r²SCAN", "starting_structure": "a calculated one from the Materials Project", "slab": {"atoms": 30, "thickness_A": 19.6, "surface_cell": {"a": 5.71, "b": 5.71, "gamma": 90.0}}}, "values": {"surface_energy_J_per_m2": 0.7, "ionisation_energy_eV": 1.14, "electron_affinity_eV": 0.67, "ionisation_energy_hse06_eV": 1.44, "electron_affinity_hse06_eV": 0.41, "gap_at_face_eV": 0.46, "tensile_surface_stress_averaged_over_directions_N_per_m": 0.1, "outer_atoms_move_out_from_slab_middle_A": {"Ba": -0.47}, "moment_within_spheres_of_topmost_atoms_μB": {"Mn": 3.7}, "their_moment_within_spheres_in_the_crystal_μB": {"Mn": 3.7}}, "ground_state": {"method": "r²SCAN", "program": "dft", "energy_above_hull_meV_per_atom": 0, "magnetic_order": "antiferromagnetic"}, "notes_on_the_results": {"notes": ["The ionisation energy lies outside the usual range, so it may be wrong.", "The remaining notes are on the crystal's structure and ground state.", "Without a U, the gap in r²SCAN of a compound with moments on an open d shell can be several times too narrow."]}, "run_times": {"this_property": ["The learned potential PET-OMat, first guess at the structure, which DFT may not use (5 atoms): 10 s on 4 vCPUs (Intel Xeon).", "The learned potential PET-OMat, screening and relaxations of candidate slabs, 3 runs (at most 96 atoms): from 38 s (1 face) to 2.4 min (12 faces) on 16 vCPUs (AMD EPYC), summing to 3.7 min.", "r²SCAN relaxation in a fixed cell, 8 runs (spin-polarised, cell with vacuum): from 22 s (20 atoms, 16 k-points, 5 steps) to 2.1 min (60 atoms, 12 k-points, 4 steps) on 16 vCPUs (AMD EPYC), summing to 8.1 min.", "r²SCAN single point, 6 runs (spin-polarised): from 20 s (5 atoms, 336 k-points) to 71 s (20 atoms, 25 k-points, cell with vacuum) on 4 vCPUs (AMD EPYC), summing to 3.9 min.", "r²SCAN single point, 10 runs (spin-polarised): from 16 s (10 atoms, 144 k-points) to 2.4 min (60 atoms, 16 k-points, cell with vacuum) on 16 vCPUs (AMD EPYC), summing to 8.8 min.", "r²SCAN single point with band energies, 4 runs (spin-polarised, cell with vacuum): from 80 s (30 atoms, 25 k-points, bands at 28 k-points) to 4.5 min (60 atoms, 16 k-points, bands at 20 k-points) on 16 vCPUs (AMD EPYC), summing to 12 min.", "r²SCAN single point with band energies, 2 runs (5 atoms, bands at 1 k-point, spin-polarised): 7 s (75 k-points) and 13 s (243 k-points) on 4 vCPUs (AMD EPYC).", "HSE06 single point with band energies (5 atoms, 75 k-points, bands at 4 k-points, spin-polarised): 27 s on 16 vCPUs (AMD EPYC).", "HSE06 single point, 4 runs (spin-polarised, cell with vacuum): from 12 min (20 atoms, 8 k-points) to 75 min (40 atoms, 6 k-points) on 16 vCPUs (AMD EPYC), summing to 2.2 h.", "Together these used 45 vCPU-hours.", "These runs were for 4 cuts of its faces together."]}}